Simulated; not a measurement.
{"formula": "Sc5Sb2P", "space_group": "Pnma", "property": "relaxed structure and formation energy", "method": {"name": "r²SCAN", "program": "dft", "known_error": "On compounds other than oxides and halides in our tests, it missed measured formation enthalpies by 0.06 eV per atom and volumes by 1.6% on average. Its competing phases and elements may have used any of our builds. Put on one zero, their energies agreed within 0.13 meV per atom in nine of ten, but about one magnetic run in fifty ended in another state."}, "notes": ["A learned potential took the relaxation's first steps, and DFT finished it. No distortion of lower symmetry was looked for, except any that an order of spins or orbitals brings, so the crystal may be unstable against one.", "The values with spin–orbit coupling rest on a further run, with no atom moved. All the others leave it out.", "The hull is built from a list of measured and predicted phases of these elements, in the same method. Most of those were relaxed by a learned potential and then loosely by DFT, which in a few left the potential's cell as it was.", "In our tests the cohesive energies of 22 transition metals missed by 0.4 eV per atom on average, and a compound carries its elements' errors in proportion.", "The states at the Fermi level are averaged over about 0.1 eV.", "A label such as Sc1 counts that element's sites, in the structure's order.", "The formation energy is relative to hcp Sc (ferromagnetic in r²SCAN, unlike the real metal; the moments lower that metal by about 40 meV per Sc atom), rhombohedral Sb and black P (measured enthalpies usually start from red P or else from white P, which lies higher).", "Our list of phases has no other structure of this formula, so none was compared."], "values": {"formation_energy_eV_per_atom": -1.129, "energy_above_hull_meV_per_atom": 0, "cohesive_energy_eV_per_atom": 4.71, "band_gap_eV": 0.0, "states_at_fermi_level_per_eV_per_atom": 0.66, "unenhanced_sommerfeld_coefficient_mJ_per_K2_per_mol_of_atoms": 1.55, "density_g_per_cm3": 4.8, "volume_Å3_per_atom": 21.58, "magnetic_order": "none", "formation_energy_with_spin_orbit_eV_per_atom": -1.129, "band_gap_with_spin_orbit_eV": 0.0, "states_at_fermi_level_with_spin_orbit_per_eV_per_atom": 0.66, "dimensions_of_bonding": 3, "is_polar": false, "nearest_neighbours_Å": {"Sc–P": 2.55, "Sc–Sb": 2.91}, "neighbours": {"Sc1": "1 P at 2.85 Å, 4 Sb at 2.91 Å and 7 Sc at 3.18 to 3.51 Å", "Sc2": "1 P at 2.55 Å, 4 Sb (2 at 2.93 and 2 at 3.00 Å) and 5 Sc at 3.24 to 3.67 Å", "Sc3": "1 P at 2.60 Å, 4 Sb (2 at 2.98 and 2 at 2.99 Å) and 9 Sc at 3.36 to 3.81 Å", "Sc4": "2 P at 2.69 and 2.70 Å (107° apart), 3 Sb (1 at 3.08, 1 at 3.17 and 1 at 3.21 Å) and 7 Sc at 3.18 to 3.45 Å", "Sb": "9 Sc at 2.91 to 3.21 Å", "P": "7 Sc at 2.55 to 2.85 Å"}, "shortest_distances_of_other_pairs_Å": {"Sb–Sb": 4.0}, "lowest_mixture_of_other_formulas": [{"formula": "Sc5Sb3", "space_group": "Pnma", "share_of_atoms": 0.5, "formation_energy_eV_per_atom": -0.973, "structure_is_from": "the Materials Project"}, {"formula": "Sc3P2", "space_group": "Pnma", "share_of_atoms": 0.312, "formation_energy_eV_per_atom": -1.425, "structure_is_from": "the Materials Project"}, {"formula": "Sc2Sb", "space_group": "P4/nmm", "share_of_atoms": 0.188, "formation_energy_eV_per_atom": -0.899, "structure_is_from": "the Materials Project"}], "energy_above_that_mixture_meV_per_atom": -29}, "structure": {"cell": {"a": 11.174, "b": 8.357, "c": 7.393}, "sites": [["Sc", "4c", 0.0012, 0.25, 0.0399], ["Sc", "4c", 0.2064, 0.25, 0.3491], ["Sc", "4c", 0.2947, 0.25, 0.8703], ["Sc", "8d", 0.0635, 0.0518, 0.6845], ["Sb", "8d", 0.1728, 0.511, 0.0741], ["P", "4c", 0.4832, 0.25, 0.0756]], "relaxed_in": "r²SCAN", "before_relaxation": {"source": "a guess, made by putting other elements into another crystal's structure, and relaxing or resizing it with learned potentials", "space_group": "Pnma", "cell": {"a": 11.128, "b": 8.417, "c": 7.359}, "sites": [["Sc", "4c", 0.0012, 0.25, 0.0409], ["Sc", "4c", 0.2096, 0.25, 0.3442], ["Sc", "4c", 0.2976, 0.25, 0.8657], ["Sc", "8d", 0.0619, 0.0518, 0.6828], ["Sb", "8d", 0.1735, 0.5101, 0.0708], ["P", "4c", 0.4824, 0.25, 0.0833]]}}, "notes_on_the_results": {"notes": ["The relaxed crystal is itself among the listed phases, one built by analogy with a form of Sr₅Sb₂P.", "No lower state came from starting with parallel or opposed spins."]}, "run_times": {"relaxation_and_ground_state": ["The learned potential PET-MAD, first guess at the structure, which DFT may not use (32 atoms): 12 s on 4 vCPUs (Intel Xeon).", "r²SCAN single point, 16 runs: from 10 s (32 atoms, 72 k-points, light settings) to 3.6 min (32 atoms, 72 k-points, spin-polarised, light settings) on 16 vCPUs, summing to 16 min.", "r²SCAN relaxation (32 atoms, 72 k-points, 7 steps): 65 s on 16 vCPUs (Intel Xeon).", "r²SCAN single point with band energies (32 atoms, 72 k-points, bands at 89 k-points): 65 s on 16 vCPUs (Intel Xeon).", "r²SCAN single point with density of states (32 atoms, 36 k-points, 288-point k-mesh for the density of states): 38 s on 16 vCPUs (Intel Xeon).", "r²SCAN+SOC single point with density of states (32 atoms, 36 k-points, 288-point k-mesh for the density of states): 3.3 min on 16 vCPUs (Intel Xeon).", "Together these used 5.9 vCPU-hours."]}}